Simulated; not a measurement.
{"subject": "A step of wet etching: the Si–Ge bond of SiF₃–GeH₃, attacked in water by HF₂⁻, with 3 further water molecules", "context": "The cluster is a free molecule that stands for one site of SiGe, with no lattice to hold it. The etchant is met in buffered and dilute HF. Clusters and etchants are crossed systematically, so this needn't be a workable etch, and one step's rate isn't a film's etch rate.", "cluster_smiles": "F[Si:1](F)(F)[GeH3:2]", "etchant_smiles": "[F-:3].F", "numbered_atoms": "1 is the centre, 2 leaves it, and 3 or an atom like it attacks. Protons on N, O, S and halogens are free to move, so the names are of the starting forms.", "total_charge": -1, "method": {"search": "A learned potential (OrbMol-v2), with a correction for the solvent that we fitted to DFT, searched at random for the complexes, intermediates and saddles, with protons passing directly or by way of the other molecules. It kept only paths on which the named etchant breaks the named bond, though a water may bind the centre too, and which leave the cluster's other bonds whole. So an attack by another of the molecules, on another bond or on a capping group may be faster. Most of that search ran on a quicker network that we taught to copy the potential, which then refined the lowest. All structures are closed shells, so no path by way of radicals, or of the solid's own electrons and holes, was searched.", "structures_and_vibrations": "B3LYP-D4 in PySCF, in a C-PCM continuum of water with SMD's radii (but at least 2 Å for metals), then converged the lowest candidates, followed each saddle downhill to both its ends by relaxations in short steps, and gave the vibrations, by differences of its forces. Its basis is def2-SVP on H to F, and def2-TZVP on heavier atoms without the main groups' f functions, with diffuse functions on N, chalcogens and halogens. Every structure, vibration and energy here is from DFT or beyond. ", "energies": "Final energies are single points by PySCF, in the def2-TZVPD basis with density fitting, in SMD's continuum of water at 25 °C, with SMD18's radii for Br and I and at least 2 Å for each metal. Elements past Kr have def2's scalar-relativistic core potentials, and there is no other relativity, no spin–orbit coupling and no counterpoise correction. The second continuum is C-PCM, with 1.2 times the van der Waals radii (1.32 Å for H, and at least 2.4 Å for metals) and no surface tensions. The values in a vacuum are on the same structures. There most ions with two or more negative charges don't bind their last electrons, which only the basis holds in. CCSD(T) is a composite estimate of its basis limit in a vacuum, with ωB97M-V's solvation energy added: Hartree–Fock in quadruple zeta, MP2's correlation extrapolated from triple and quadruple zeta (both by PySCF), and Psi4's DLPNO-CCSD(T) less its local MP2 in triple zeta, with its normal cut-offs, but for a tight one on pairs and looser ones on triples. The bases are jun-cc-pV(n+d)Z for H, B to F and Al to Cl, cc-pwCVnZ for the d block, and aug-cc-pwCVnZ less its highest diffuse shell for the heavier p block, with core potentials from Cu on. The d block's outer cores and the heavier p block's d shells are correlated, and other cores are frozen. On 14 small reactions of ours, the local approximation was 0.014 eV (0.6% of their mean size) from canonical CCSD(T) on average, and at most 0.04 eV (3%), and bound every complex a little too weakly.", "charges_and_bond_orders": "Charges, Wiberg's bond orders (both in intrinsic atomic orbitals) and frontier levels are ωB97M-V's in SMD. Atoms are numbered by their lines in that point's own structure, and angles are in degrees.", "free_energies": "A free energy adds to each method's energy the zero-point and thermal terms of a rigid rotor and harmonic oscillator, with Grimme's free-rotor entropy for soft modes, at 1 mol/L. Each state is the lowest arrangement that was found for it, with no symmetry number or entropy of conformers, so values are for one bond. Changes of conformer and of hydrogen bonds, the moves of protons away from an intermediate's centre or within the reactants' and products' complexes, and a metal's uptake of water are all taken to be fast.", "barriers_and_rates": "The barrier is the largest rise in free energy along the path, from the separate reactants, their complex, or any intermediate that is reached before that rise's top. B3LYP-D4, with estimated thermal terms, judges which minima off the path are so reached. But where such a minimum seemed deep enough to raise the barrier, and its way in lay within about 30 kJ/mol of that top, ωB97M-V at 25 °C settles it for all methods. Every method's barrier is along the path that is lowest by ωB97M-V, which needn't be its own lowest. Rates are Eyring's, with no tunnelling or recrossing. The continuum is that of pure water at 25 °C at every temperature, which is a rough stand-in for a hot or concentrated bath, and its own entropy is counted in the energy. Bringing molecules together costs a gas's entropy here, so a barrier from the separate reactants probably grows too fast with temperature, by roughly 15 kJ/mol in 100 K, and these rates give no reliable activation energy."}, "known_errors": "These calculations missed their check against measurements, in every method. On 31 measured rates of molecules in water, ωB97M-V's barriers are 13 kJ/mol (17%) off on average, which is over a hundredfold in rate. It orders 49 of 53 clearly different pairs of molecules' rates rightly, but its differences are about as far off as the measured ones are large. Against 19 etch rates of Si, Ge and their compounds, each taken as one site's barrier, it's 27 kJ/mol (30%) off, and orders only 16 of 21 clear pairs rightly, so it doesn't predict selectivities. Its 22 activation energies are 30 kJ/mol (51%) too low on average. No molecule tested an oxidation, fluoride's attack on Si, or any bond of Si or Ge but Si–O, and nothing tested HfO₂, ZrO₂, a low-k film or any III–V compound but AlN. For bonds of Ge, ωB97M-V rightly makes SiGe slower than Si in TMAH, but with a barrier 40 kJ/mol (46%) too high. That of Ge in H₂O₂ is 57 (83%) too high, which wrongly makes it slower than Si there, though it really etches far faster. In our own tests, three new searches in place of the one, with an earlier and less thorough way of following them up, moved 102 barriers by 4 kJ/mol (6%) on average, 13 of them by over 10, and by at most 26. Converging and vibrating the structures again in a triple-zeta basis on every atom moved 21 smaller cases' barriers by 1.2 kJ/mol (1.4%) on average, and by at most 4. The forces leave out the grid's response. Adding it, on a finer grid, moved 34 structures' free energies by 0.3 kJ/mol on average (0.4% of a typical barrier), and by at most 3.", "separate_reactants": {"about": "The zero of every level is the cluster alone at 1 mol/L, and the etchant together with its waters at 1 mol/L, each in the continuum. The etchant's waters are arranged as in a further search, for forms with fewer hydrogen bonds, whose softer vibrations lower the free energy. ", "cluster": {"centre": "Si2", "centre's_charge": 1.71, "centre's_neighbours": [{"atoms": "Si2–Ge5", "group": "GeH₃, which leaves", "length_ang": 2.375, "bond_order": 0.94, "charge": 0.2}, {"atoms": "Si2–F1", "group": "F", "length_ang": 1.605, "bond_order": 0.64, "charge": -0.58, "hydrogen_bonds_accepted": 0, "angle_from_the_leaving_atom": 114}, {"atoms": "Si2–F3", "group": "F", "length_ang": 1.605, "bond_order": 0.64, "charge": -0.58, "hydrogen_bonds_accepted": 0, "angle_from_the_leaving_atom": 114}, {"atoms": "Si2–F4", "group": "F", "length_ang": 1.605, "bond_order": 0.64, "charge": -0.58, "hydrogen_bonds_accepted": 0, "angle_from_the_leaving_atom": 114}], "highest_filled_eV": -11.028, "lowest_empty_eV": 0.856}, "etchant_with_its_waters": {"molecules": "HF₂⁻ + 3 H₂O", "highest_filled_eV": -11.33, "imaginary_modes_counted_as_real_per_cm": ["52i"]}}, "mechanism": "associative: the centre takes a new group, and the bond breaks afterwards", "lowest_path_found": [{"point": "the reactants' complex", "molecules": "GeSiH₃F₃ + HF₂⁻ + 3 H₂O", "free_energy_at_25_C_kJ_per_mol": {"ωB97M-V": 28.0, "PBE0-D3(BJ)": 35.5, "r²SCAN-D4": 25.6, "LC-ωPBE-D3(BJ)": 35.1, "ωB97M-V in C-PCM": 26.5}, "energy_without_thermal_terms_by_ωB97M-V_kJ_per_mol": -33.3, "centre": "Si2", "centre's_charge": 1.67, "centre's_neighbours": [{"atoms": "Si2–Ge5", "group": "GeH₃, which leaves", "length_ang": 2.368, "bond_order": 0.93, "charge": 0.2}, {"atoms": "Si2–F1", "group": "F", "length_ang": 1.607, "bond_order": 0.64, "charge": -0.58, "hydrogen_bonds_accepted": 0, "angle_from_the_leaving_atom": 123}, {"atoms": "Si2–F3", "group": "F", "length_ang": 1.629, "bond_order": 0.6, "charge": -0.6, "hydrogen_bonds_accepted": 0, "angle_from_the_leaving_atom": 107}, {"atoms": "Si2–F4", "group": "F", "length_ang": 1.614, "bond_order": 0.63, "charge": -0.58, "hydrogen_bonds_accepted": 0, "angle_from_the_leaving_atom": 116}], "imaginary_modes_counted_as_real_per_cm": ["9i"]}, {"point": "saddle 1", "what": "Between the two ends of its descents, Si2–F6 forms.", "unstable_mode_per_cm": "56i", "that_mode_mostly_changes": ["Si2–F6"], "free_energy_at_25_C_kJ_per_mol": {"ωB97M-V": 29.9, "PBE0-D3(BJ)": 37.5, "r²SCAN-D4": 28.1, "LC-ωPBE-D3(BJ)": 36.9, "ωB97M-V in C-PCM": 29.1}, "energy_without_thermal_terms_by_ωB97M-V_kJ_per_mol": -34.5, "centre": "Si2", "centre's_charge": 1.67, "centre's_neighbours": [{"atoms": "Si2–Ge5", "group": "GeH₃, which leaves", "length_ang": 2.37, "bond_order": 0.93, "charge": 0.19}, {"atoms": "Si2–F1", "group": "F", "length_ang": 1.609, "bond_order": 0.63, "charge": -0.58, "hydrogen_bonds_accepted": 0, "angle_from_the_leaving_atom": 123}, {"atoms": "Si2–F3", "group": "F", "length_ang": 1.634, "bond_order": 0.59, "charge": -0.6, "hydrogen_bonds_accepted": 0, "angle_from_the_leaving_atom": 105}, {"atoms": "Si2–F4", "group": "F", "length_ang": 1.614, "bond_order": 0.63, "charge": -0.58, "hydrogen_bonds_accepted": 0, "angle_from_the_leaving_atom": 118}, {"atoms": "Si2–F6", "group": "F", "length_ang": 2.372, "bond_order": 0.15, "charge": -0.6, "hydrogen_bonds_accepted": 2, "angle_from_the_leaving_atom": 77}]}, {"point": "intermediate 1", "what": "an adduct", "molecules": "GeSiH₃F₄⁻ + HF + 3 H₂O", "free_energy_at_25_C_kJ_per_mol": {"ωB97M-V": -3.6, "PBE0-D3(BJ)": -2.2, "r²SCAN-D4": -11.0, "LC-ωPBE-D3(BJ)": 2.7, "ωB97M-V in C-PCM": -8.0}, "energy_without_thermal_terms_by_ωB97M-V_kJ_per_mol": -80.6, "centre": "Si2", "centre's_charge": 1.72, "centre's_neighbours": [{"atoms": "Si2–Ge5", "group": "GeH₃, which leaves", "length_ang": 2.391, "bond_order": 0.88, "charge": 0.11}, {"atoms": "Si2–F1", "group": "F", "length_ang": 1.737, "bond_order": 0.47, "charge": -0.62, "hydrogen_bonds_accepted": 1, "angle_from_the_leaving_atom": 92}, {"atoms": "Si2–F3", "group": "F", "length_ang": 1.654, "bond_order": 0.57, "charge": -0.59, "hydrogen_bonds_accepted": 1, "angle_from_the_leaving_atom": 124}, {"atoms": "Si2–F4", "group": "F", "length_ang": 1.705, "bond_order": 0.5, "charge": -0.65, "hydrogen_bonds_accepted": 0, "angle_from_the_leaving_atom": 90}, {"atoms": "Si2–F6", "group": "F", "length_ang": 1.641, "bond_order": 0.6, "charge": -0.6, "hydrogen_bonds_accepted": 0, "angle_from_the_leaving_atom": 124}]}, {"point": "saddle 2", "what": "Between the two ends of its descents, Si2–F6 forms and H18 moves from F6 to O9.", "unstable_mode_per_cm": "151i", "that_mode_mostly_changes": ["Si2–F6", "O9–H18", "F6–H18"], "free_energy_at_25_C_kJ_per_mol": {"ωB97M-V": 12.5, "PBE0-D3(BJ)": 20.5, "r²SCAN-D4": 2.9, "LC-ωPBE-D3(BJ)": 23.6, "ωB97M-V in C-PCM": 7.4}, "energy_without_thermal_terms_by_ωB97M-V_kJ_per_mol": -64.5, "centre": "Si2", "centre's_charge": 1.72, "centre's_neighbours": [{"atoms": "Si2–Ge5", "group": "GeH₃, which leaves", "length_ang": 2.408, "bond_order": 0.85, "charge": 0.09}, {"atoms": "Si2–F1", "group": "F", "length_ang": 1.684, "bond_order": 0.54, "charge": -0.59, "hydrogen_bonds_accepted": 1, "angle_from_the_leaving_atom": 158}, {"atoms": "Si2–F3", "group": "F", "length_ang": 1.657, "bond_order": 0.55, "charge": -0.62, "hydrogen_bonds_accepted": 0, "angle_from_the_leaving_atom": 104}, {"atoms": "Si2–F4", "group": "F", "length_ang": 1.692, "bond_order": 0.52, "charge": -0.64, "hydrogen_bonds_accepted": 0, "angle_from_the_leaving_atom": 92}, {"atoms": "Si2–F6", "group": "FH", "length_ang": 2.373, "bond_order": 0.15, "charge": -0.57, "hydrogen_bonds_accepted": 0, "angle_from_the_leaving_atom": 79}, {"atoms": "Si2–F7", "group": "F", "length_ang": 1.726, "bond_order": 0.48, "charge": -0.62, "hydrogen_bonds_accepted": 1, "angle_from_the_leaving_atom": 89}], "other_changing_bonds": [{"atoms": "F6–H18", "length_ang": 1.108, "bond_order": 0.44}, {"atoms": "O9–H18", "length_ang": 1.25, "bond_order": 0.38}]}, {"point": "intermediate 2", "what": "an adduct", "molecules": "GeSiH₃F₅²⁻ + H₃O⁺ + 2 H₂O", "free_energy_at_25_C_kJ_per_mol": {"ωB97M-V": -3.5, "PBE0-D3(BJ)": 4.8, "r²SCAN-D4": -14.4, "LC-ωPBE-D3(BJ)": 9.0, "ωB97M-V in C-PCM": -2.6}, "energy_without_thermal_terms_by_ωB97M-V_kJ_per_mol": -89.0, "centre": "Si2", "centre's_charge": 1.75, "centre's_neighbours": [{"atoms": "Si2–Ge5", "group": "GeH₃, which leaves", "length_ang": 2.452, "bond_order": 0.76, "charge": 0.01}, {"atoms": "Si2–F1", "group": "F", "length_ang": 1.749, "bond_order": 0.45, "charge": -0.62, "hydrogen_bonds_accepted": 1, "angle_from_the_leaving_atom": 90}, {"atoms": "Si2–F3", "group": "F", "length_ang": 1.707, "bond_order": 0.49, "charge": -0.66, "hydrogen_bonds_accepted": 0, "angle_from_the_leaving_atom": 93}, {"atoms": "Si2–F4", "group": "F", "length_ang": 1.778, "bond_order": 0.43, "charge": -0.6, "hydrogen_bonds_accepted": 1, "angle_from_the_leaving_atom": 89}, {"atoms": "Si2–F6", "group": "F", "length_ang": 1.727, "bond_order": 0.49, "charge": -0.61, "hydrogen_bonds_accepted": 1, "angle_from_the_leaving_atom": 176}, {"atoms": "Si2–F7", "group": "F", "length_ang": 1.705, "bond_order": 0.5, "charge": -0.65, "hydrogen_bonds_accepted": 0, "angle_from_the_leaving_atom": 93}]}, {"point": "saddle 3", "what": "Between the two ends of its descents, Si2–Ge5 breaks.", "unstable_mode_per_cm": "66i", "that_mode_mostly_changes": ["Si2–Ge5"], "free_energy_at_25_C_kJ_per_mol": {"ωB97M-V": 33.6, "PBE0-D3(BJ)": 42.4, "r²SCAN-D4": 21.4, "LC-ωPBE-D3(BJ)": 62.7, "ωB97M-V in C-PCM": 37.6}, "energy_without_thermal_terms_by_ωB97M-V_kJ_per_mol": -46.3, "centre": "Si2", "centre's_charge": 2.04, "centre's_neighbours": [{"atoms": "Si2–Ge5", "group": "GeH₃, which leaves", "length_ang": 3.385, "bond_order": 0.14, "charge": -0.36}, {"atoms": "Si2–F1", "group": "F", "length_ang": 1.702, "bond_order": 0.51, "charge": -0.59, "hydrogen_bonds_accepted": 1, "angle_from_the_leaving_atom": 83}, {"atoms": "Si2–F3", "group": "F", "length_ang": 1.629, "bond_order": 0.59, "charge": -0.61, "hydrogen_bonds_accepted": 0, "angle_from_the_leaving_atom": 172}, {"atoms": "Si2–F4", "group": "F", "length_ang": 1.653, "bond_order": 0.57, "charge": -0.61, "hydrogen_bonds_accepted": 0, "angle_from_the_leaving_atom": 71}, {"atoms": "Si2–F6", "group": "F", "length_ang": 1.661, "bond_order": 0.56, "charge": -0.62, "hydrogen_bonds_accepted": 0, "angle_from_the_leaving_atom": 82}, {"atoms": "Si2–F7", "group": "F", "length_ang": 1.653, "bond_order": 0.57, "charge": -0.62, "hydrogen_bonds_accepted": 0, "angle_from_the_leaving_atom": 87}]}, {"point": "intermediate 3", "what": "an intermediate with the bond broken and a new group on the centre", "molecules": "SiF₅⁻ + GeH₃⁻ + H₃O⁺ + 2 H₂O", "free_energy_at_25_C_kJ_per_mol": {"ωB97M-V": 5.5, "PBE0-D3(BJ)": 11.1, "r²SCAN-D4": -10.0, "LC-ωPBE-D3(BJ)": 29.6, "ωB97M-V in C-PCM": 1.7}, "energy_without_thermal_terms_by_ωB97M-V_kJ_per_mol": -65.2, "centre": "Si2", "centre's_charge": 2.1, "centre's_neighbours": [{"atoms": "Si2–Ge5", "group": "GeH₃, which leaves", "length_ang": 4.332, "bond_order": 0, "charge": -0.31}, {"atoms": "Si2–F1", "group": "F", "length_ang": 1.626, "bond_order": 0.61, "charge": -0.59, "hydrogen_bonds_accepted": 0, "angle_from_the_leaving_atom": 55}, {"atoms": "Si2–F3", "group": "F", "length_ang": 1.668, "bond_order": 0.55, "charge": -0.63, "hydrogen_bonds_accepted": 0, "angle_from_the_leaving_atom": 83}, {"atoms": "Si2–F4", "group": "F", "length_ang": 1.626, "bond_order": 0.61, "charge": -0.6, "hydrogen_bonds_accepted": 0, "angle_from_the_leaving_atom": 172}, {"atoms": "Si2–F6", "group": "F", "length_ang": 1.639, "bond_order": 0.58, "charge": -0.58, "hydrogen_bonds_accepted": 1, "angle_from_the_leaving_atom": 67}, {"atoms": "Si2–F7", "group": "F", "length_ang": 1.696, "bond_order": 0.52, "charge": -0.61, "hydrogen_bonds_accepted": 1, "angle_from_the_leaving_atom": 96}]}, {"point": "saddle 4", "what": "Between the two ends of its descents, H15 moves from O10 to O8 and H17 moves from O8 to Ge5.", "unstable_mode_per_cm": "547i", "that_mode_mostly_changes": ["O10–H15", "O8–H15"], "free_energy_at_25_C_kJ_per_mol": {"ωB97M-V": 10.0, "PBE0-D3(BJ)": 12.7, "r²SCAN-D4": -8.0, "LC-ωPBE-D3(BJ)": 34.4, "ωB97M-V in C-PCM": 9.1}, "energy_without_thermal_terms_by_ωB97M-V_kJ_per_mol": -56.7, "centre": "Si2", "centre's_charge": 2.1, "centre's_neighbours": [{"atoms": "Si2–Ge5", "group": "GeH₃, which leaves", "length_ang": 4.606, "bond_order": 0, "charge": -0.34}, {"atoms": "Si2–F1", "group": "F", "length_ang": 1.626, "bond_order": 0.61, "charge": -0.6, "hydrogen_bonds_accepted": 0, "angle_from_the_leaving_atom": 164}, {"atoms": "Si2–F3", "group": "F", "length_ang": 1.635, "bond_order": 0.59, "charge": -0.59, "hydrogen_bonds_accepted": 1, "angle_from_the_leaving_atom": 73}, {"atoms": "Si2–F4", "group": "F", "length_ang": 1.626, "bond_order": 0.6, "charge": -0.6, "hydrogen_bonds_accepted": 0, "angle_from_the_leaving_atom": 50}, {"atoms": "Si2–F6", "group": "F", "length_ang": 1.669, "bond_order": 0.55, "charge": -0.64, "hydrogen_bonds_accepted": 0, "angle_from_the_leaving_atom": 78}, {"atoms": "Si2–F7", "group": "F", "length_ang": 1.701, "bond_order": 0.51, "charge": -0.61, "hydrogen_bonds_accepted": 1, "angle_from_the_leaving_atom": 102}], "other_changing_bonds": [{"atoms": "O8–H15", "length_ang": 1.188, "bond_order": 0.44}, {"atoms": "O8–H17", "length_ang": 1.037, "bond_order": 0.65}, {"atoms": "O10–H15", "length_ang": 1.237, "bond_order": 0.4}]}, {"point": "the products' complex", "molecules": "SiH₂OF₅⁻ + GeH₄ + 2 H₂O", "free_energy_at_25_C_kJ_per_mol": {"ωB97M-V": -135.7, "PBE0-D3(BJ)": -110.3, "r²SCAN-D4": -137.0, "LC-ωPBE-D3(BJ)": -120.9, "ωB97M-V in C-PCM": -136.9}, "energy_without_thermal_terms_by_ωB97M-V_kJ_per_mol": -211.7, "centre": "Si2", "centre's_charge": 2.02, "centre's_neighbours": [{"atoms": "Si2–Ge5", "group": "GeH₄, which leaves", "length_ang": 4.662, "bond_order": 0, "charge": 0.39}, {"atoms": "Si2–F1", "group": "F", "length_ang": 1.684, "bond_order": 0.52, "charge": -0.65, "hydrogen_bonds_accepted": 0}, {"atoms": "Si2–F3", "group": "F", "length_ang": 1.687, "bond_order": 0.52, "charge": -0.65, "hydrogen_bonds_accepted": 0}, {"atoms": "Si2–F4", "group": "F", "length_ang": 1.717, "bond_order": 0.48, "charge": -0.61, "hydrogen_bonds_accepted": 1}, {"atoms": "Si2–F6", "group": "F", "length_ang": 1.677, "bond_order": 0.54, "charge": -0.64, "hydrogen_bonds_accepted": 0}, {"atoms": "Si2–F7", "group": "F", "length_ang": 1.687, "bond_order": 0.52, "charge": -0.65, "hydrogen_bonds_accepted": 0}, {"atoms": "Si2–O9", "group": "OH₂", "length_ang": 1.913, "bond_order": 0.38, "charge": -0.69, "hydrogen_bonds_accepted": 0}], "imaginary_modes_counted_as_real_per_cm": ["117i", "40i"]}], "barrier": {"at_25_C_kJ_per_mol": {"ωB97M-V": 37.2, "PBE0-D3(BJ)": 44.7, "r²SCAN-D4": 35.8, "LC-ωPBE-D3(BJ)": 62.7, "ωB97M-V in C-PCM": 45.6}, "range_over_the_methods_kJ_per_mol": 26.9, "that_range_as_percent_of_ωB97M-V's_barrier": 72, "by_ωB97M-V_it_runs": "from intermediate 1 to saddle 3", "its_parts_by_ωB97M-V_kJ_per_mol": {"energy_in_a_vacuum": 128.5, "the_continuum": -94.1, "zero_point_energy": -2.1, "thermal_enthalpy": -2.6, "minus_T_times_entropy": 7.7}, "the_same_rise_by_the_structures'_B3LYP-D4_kJ_per_mol": 55.5}, "rates": [{"celsius": 25, "barrier_by_ωB97M-V_kJ_per_mol": 37.2, "log10_of_the_rate_per_second_with_1_mol_per_L_of_etchant": {"ωB97M-V": 6.3, "PBE0-D3(BJ)": 5.0, "r²SCAN-D4": 6.5, "LC-ωPBE-D3(BJ)": 1.8, "ωB97M-V in C-PCM": 4.8}, "log10_of_the_dilute_rate_constant_from_the_separate_reactants_by_ωB97M-V_L_per_mol_s": 6.9}, {"celsius": 80, "barrier_by_ωB97M-V_kJ_per_mol": 46.7, "log10_of_the_rate_per_second_with_1_mol_per_L_of_etchant": {"ωB97M-V": 6.0, "PBE0-D3(BJ)": 4.7, "r²SCAN-D4": 7.1, "LC-ωPBE-D3(BJ)": 1.7, "ωB97M-V in C-PCM": 5.4}}], "other_minima": [{"point": "intermediate 4", "what": "an adduct", "molecules": "GeSiH₅OF₄⁻ + HF + 2 H₂O", "free_energy_at_25_C_kJ_per_mol": {"ωB97M-V": 9.8, "PBE0-D3(BJ)": 17.7, "r²SCAN-D4": 0.2, "LC-ωPBE-D3(BJ)": 19.0, "ωB97M-V in C-PCM": 3.1}, "energy_without_thermal_terms_by_ωB97M-V_kJ_per_mol": -72.3, "centre": "Si2", "centre's_charge": 1.71, "centre's_neighbours": [{"atoms": "Si2–Ge5", "group": "GeH₃, which leaves", "length_ang": 2.422, "bond_order": 0.81, "charge": 0.06}, {"atoms": "Si2–F1", "group": "F", "length_ang": 1.698, "bond_order": 0.51, "charge": -0.65, "hydrogen_bonds_accepted": 0, "angle_from_the_leaving_atom": 97}, {"atoms": "Si2–F3", "group": "F", "length_ang": 1.728, "bond_order": 0.47, "charge": -0.62, "hydrogen_bonds_accepted": 1, "angle_from_the_leaving_atom": 93}, {"atoms": "Si2–F4", "group": "F", "length_ang": 1.724, "bond_order": 0.47, "charge": -0.61, "hydrogen_bonds_accepted": 1, "angle_from_the_leaving_atom": 94}, {"atoms": "Si2–F7", "group": "F", "length_ang": 1.695, "bond_order": 0.51, "charge": -0.65, "hydrogen_bonds_accepted": 0, "angle_from_the_leaving_atom": 95}, {"atoms": "Si2–O9", "group": "OH₂", "length_ang": 1.969, "bond_order": 0.36, "charge": -0.68, "hydrogen_bonds_accepted": 0, "angle_from_the_leaving_atom": 178}], "imaginary_modes_counted_as_real_per_cm": ["34i"]}], "net_reaction": {"about": "That bond's reaction with the neutral reagent, between separate molecules in the continuum with no explicit water, each at 1 mol/L but for water, which is pure. Against eight measured equilibria, ωB97M-V's net reactions are 28 kJ/mol (109%) too favourable for the four in which HF replaces a borate's OH, and 6 (47%) off on average for the rest. Against the NBS tables (Wagman et al., J. Phys. Chem. Ref. Data 11, Suppl. 2, 1982), ωB97M-V in SMD hydrates a lone HF 14 kJ/mol (43%) too weakly, and a water 4 kJ/mol (16%) too strongly, which by itself makes the side with HF too high.", "smiles": "F + F[Si](F)(F)[GeH3] >> F[Si](F)(F)F + [GeH4]", "free_energy_at_25_C_kJ_per_mol": {"ωB97M-V": -112.9, "PBE0-D3(BJ)": -99.6, "r²SCAN-D4": -118.3, "LC-ωPBE-D3(BJ)": -102.7, "CCSD(T)": -116.9, "ωB97M-V in C-PCM": -119.3}, "energy_without_thermal_terms_by_ωB97M-V_kJ_per_mol": -106.6}, "other_saddles_or_held_points": {"about": "These are the structures' own B3LYP-D4 energies, with no thermal terms, above the reactants' complex. None is on the paths above.", "list": [{"between": ["intermediate 4", "intermediate 1"], "is_a_saddle": true, "energy_kJ_per_mol": -22.2, "changing_bonds_ang": ["Si–O 2.57"]}, {"between": ["an intermediate with the bond broken and a new group on the centre", "an intermediate with the bond broken and a new group on the centre"], "is_a_saddle": true, "energy_kJ_per_mol": 21.1, "changing_bonds_ang": ["O–H 1.16", "O–H 1.26"]}, {"between": ["the products' complex", "an intermediate with the bond broken and a new group on the centre"], "is_a_saddle": true, "energy_kJ_per_mol": 24.3, "changing_bonds_ang": ["Ge–H 1.97", "O–H 1.15", "O–H 1.22", "O–H 1.19"]}, {"between": ["the products' complex", "intermediate 4"], "is_a_saddle": true, "energy_kJ_per_mol": 28.4, "changing_bonds_ang": ["Si–Ge 3.30", "F–H 1.04", "O–H 1.35"]}, {"between": ["intermediate 4", "an intermediate with the bond broken and a new group on the centre"], "is_a_saddle": true, "energy_kJ_per_mol": 33.4, "changing_bonds_ang": ["Si–Ge 3.48", "F–H 1.06", "O–H 1.30"]}, {"between": ["intermediate 4", "an intermediate with the bond broken and a new group on the centre"], "is_a_saddle": false, "energy_kJ_per_mol": 35.0, "changing_bonds_ang": ["Si–Ge 3.91"]}]}, "starts_in_the_search": 7877, "doubts": ["Some of these results are doubtful; see the notes after them."], "series": ["Si–GeH₃, with F or GeH₃ on the centre, in which what changes is the number of GeH₃ groups on the centre", "Si–GeH₃, with H or F on the centre, in which what changes is the number of F groups on the centre", "Si–GeH₃, with OH or F on the centre, in which what changes is the number of F groups on the centre", "MF₃–M′H₃, in which what changes is the elements M and M′", "SiF₃–GeH₃ with each etchant"], "structures_ang": {"the separate cluster": ["F -0.537 0.198 -2.225", "Si 0.325 -0.375 -0.998", "F 0.239 -1.971 -1.153", "F 1.845 -0.012 -1.363", "Ge -0.368 0.425 1.128", "H -0.158 1.944 1.137", "H 0.503 -0.270 2.182", "H -1.849 0.060 1.293"], "the reactants' complex": ["F 0.529 1.719 -1.140", "Si -0.888 0.961 -1.130", "F -1.901 2.233 -1.025", "F -1.190 0.512 -2.650", "Ge -1.522 -0.567 0.564", "F 0.681 -0.912 -1.405", "F 2.489 -0.890 0.022", "O 2.209 1.065 1.889", "O -0.280 2.279 1.774", "O -0.478 -3.115 -2.381", "H -0.325 -0.909 1.457", "H -2.646 0.061 1.408", "H -2.054 -1.842 -0.114", "H 0.598 1.832 1.823", "H 1.661 -0.907 -0.637", "H 2.328 0.369 1.204", "H -0.787 1.901 2.506", "H -1.285 -3.200 -1.852", "H -0.040 -2.310 -2.017", "H 2.900 1.719 1.702"], "saddle 1": ["F 0.534 1.712 -1.169", "Si -0.872 0.928 -1.168", "F -1.886 2.203 -1.050", "F -1.198 0.496 -2.688", "Ge -1.521 -0.558 0.560", "F 0.645 -0.876 -1.438", "F 2.491 -0.859 -0.042", "O 2.196 1.036 1.903", "O -0.257 2.331 1.852", "O -0.476 -3.130 -2.361", "H -0.321 -0.898 1.452", "H -2.633 0.094 1.402", "H -2.068 -1.841 -0.092", "H 0.601 1.847 1.871", "H 1.660 -0.872 -0.675", "H 2.320 0.370 1.191", "H -0.806 1.879 2.509", "H -1.261 -3.236 -1.804", "H -0.054 -2.307 -2.020", "H 2.905 1.682 1.767"], "intermediate 1": ["F -0.631 -0.943 1.631", "Si -1.279 0.668 1.624", "F 0.270 1.248 1.661", "F -1.869 2.268 1.651", "Ge -2.505 0.248 -0.386", "F -1.880 0.403 3.127", "F 3.111 -1.510 0.331", "O 0.863 -1.990 -0.384", "O 0.849 0.001 -2.219", "O 2.401 1.172 -0.240", "H -2.033 1.199 -1.511", "H -2.376 -1.195 -0.915", "H -4.008 0.539 -0.169", "H 2.816 0.322 0.007", "H 0.276 -1.675 0.338", "H 2.150 -1.751 0.038", "H 0.006 0.473 -2.306", "H 0.738 -1.329 -1.118", "H 1.387 0.549 -1.597", "H 1.713 1.301 0.438"], "saddle 2": ["F 0.111 -2.220 0.060", "Si 1.032 -1.068 0.873", "F 1.037 -1.799 2.360", "F 2.423 -1.849 0.307", "Ge 2.244 0.982 1.223", "F 0.986 -0.139 -1.310", "F -0.445 -0.223 1.159", "O -1.657 1.996 0.117", "O -1.172 0.466 -2.040", "O -2.270 -1.856 -1.277", "H 1.434 2.254 0.857", "H 2.665 1.191 2.707", "H 3.565 1.082 0.414", "H -1.447 1.134 -1.353", "H -1.188 1.305 0.630", "H -1.500 -2.061 -0.707", "H -1.073 2.770 0.154", "H -0.018 0.151 -1.675", "H -1.707 -0.351 -1.830", "H -3.019 -1.765 -0.668"], "intermediate 2": ["F -1.184 -0.687 -0.121", "Si -0.767 0.300 1.261", "F -0.310 1.318 2.553", "F 0.945 0.167 0.801", "Ge -0.510 -1.725 2.619", "F -0.874 1.683 0.232", "F -2.418 0.468 1.648", "O 1.775 0.313 -1.595", "O 0.450 2.456 -1.961", "O 0.122 -1.485 -2.311", "H -1.834 -2.420 3.080", "H 0.273 -1.561 3.963", "H 0.259 -2.893 1.919", "H -0.083 2.303 -1.146", "H 1.336 1.212 -1.852", "H -0.392 -1.277 -3.108", "H 1.561 0.236 -0.611", "H 0.939 3.279 -1.805", "H -0.469 -1.269 -1.550", "H 1.181 -0.419 -2.016"], "saddle 3": ["F 0.342 -0.712 -1.838", "Si 0.181 -2.242 -1.110", "F 0.714 -3.115 -2.378", "F -1.436 -2.148 -1.444", "Ge -1.361 -0.471 1.329", "F -0.123 -3.489 -0.056", "F 1.594 -1.931 -0.311", "O -0.695 2.761 -0.376", "O 1.885 0.453 1.519", "O 1.435 1.425 -0.786", "H -2.644 -1.406 1.493", "H -2.135 0.652 0.472", "H -1.570 0.292 2.722", "H 1.784 1.109 2.228", "H 0.594 2.017 -0.657", "H 1.047 -0.076 1.539", "H -1.312 2.065 -0.062", "H 1.693 1.090 0.162", "H 1.108 0.613 -1.261", "H -1.099 3.115 -1.185"], "intermediate 3": ["F 1.207 -1.508 1.219", "Si 2.241 -0.434 0.571", "F 2.953 -1.636 -0.341", "F 3.650 -0.121 1.320", "Ge -1.370 -1.845 -1.362", "F 1.883 0.392 -0.798", "F 1.498 0.796 1.470", "O -1.913 1.001 -0.084", "O -0.009 2.461 -1.089", "O -1.086 0.819 2.368", "H -2.273 -2.457 -2.521", "H 0.030 -2.106 -2.066", "H -1.356 -3.140 -0.440", "H -0.126 2.670 -2.030", "H -1.209 1.604 -0.508", "H -1.330 -0.023 2.785", "H -1.762 0.027 -0.526", "H 0.744 1.840 -1.055", "H -1.649 0.911 0.899", "H -0.125 0.750 2.190"], "saddle 4": ["F 1.477 -2.442 -3.018", "Si 0.584 -1.557 -1.987", "F -0.456 -0.441 -2.576", "F 0.775 -1.742 -0.383", "Ge -2.093 -0.214 1.512", "F -0.626 -2.707 -1.999", "F 1.804 -0.372 -1.974", "O -0.953 1.796 -0.746", "O 1.499 0.526 2.146", "O 1.414 1.683 -0.235", "H -3.217 -0.011 2.624", "H -0.946 -0.620 2.561", "H -2.482 -1.718 1.159", "H 1.643 1.138 2.885", "H 0.207 1.773 -0.488", "H 0.607 0.152 2.299", "H -1.405 1.200 -0.027", "H 1.479 1.273 0.682", "H 1.735 0.992 -0.857", "H -1.048 1.290 -1.576"], "the products' complex": ["F 0.028 -1.178 -2.400", "Si -1.299 -1.145 -1.363", "F -2.471 -1.134 -0.149", "F -0.962 0.503 -1.016", "Ge -0.533 1.371 2.486", "F -2.381 -0.709 -2.569", "F -1.561 -2.792 -1.618", "O 1.463 1.682 -1.209", "O -0.065 -1.623 0.017", "O 2.335 -0.634 -0.080", "H -0.679 -0.157 2.610", "H -1.761 1.948 1.763", "H -0.438 1.980 3.898", "H 0.544 1.334 -1.180", "H 1.478 2.395 -0.552", "H 0.882 -1.255 -0.040", "H -0.393 -1.423 0.910", "H 0.743 1.707 1.698", "H 2.163 0.245 -0.507", "H 2.907 -1.115 -0.698"], "intermediate 4": ["F -2.667 0.669 -0.231", "Si -1.287 -0.293 -0.457", "F -0.449 0.668 0.709", "F 0.212 -1.023 -0.897", "Ge -1.845 -2.002 1.167", "F 1.681 2.081 -1.689", "F -2.036 -1.074 -1.762", "O 2.604 0.168 -0.638", "O -0.771 1.087 -1.763", "O 1.976 0.572 1.941", "H -2.167 -3.399 0.556", "H -0.709 -2.296 2.192", "H -3.082 -1.692 2.061", "H 1.844 -0.445 -0.778", "H 2.562 0.347 0.342", "H 2.156 1.242 -1.211", "H -1.392 1.834 -1.769", "H 0.142 1.478 -1.712", "H 2.179 1.446 2.309", "H 1.047 0.633 1.631"]}, "notes_on_the_results": {"doubts": ["For the products' complex: a further imaginary mode of 117i cm⁻¹ remained, though it was pushed along that mode and relaxed again."]}, "run_times": ["search by a learned potential (OrbMol-v2) plus a model of solvation, 2 runs (12 to 20 atoms): 333 to 1,408 s each on 16 vCPUs (AMD EPYC).", "convergence of saddles, with the descents to their ends, by B3LYP-D4 in C-PCM water, in PySCF, 11 runs (20 atoms): 246 to 759 s each on 8 vCPUs (AMD EPYC, Intel Xeon).", "relaxation of the lowest candidates by B3LYP-D4 in C-PCM water, in PySCF, 7 runs (20 atoms): 148 to 545 s each on 8 vCPUs (AMD EPYC, Intel Xeon).", "vibrations by B3LYP-D4 in C-PCM water, in PySCF, 10 runs (20 atoms): 329 to 508 s each on 16 vCPUs (AMD EPYC, Intel Xeon).", "def2-TZVPD single points in PySCF, in four functionals in SMD water, and in ωB97M-V also in C-PCM and a vacuum, 20 runs (2 to 20 atoms): 11 to 688 s each on 4 vCPUs (AMD EPYC, Intel Xeon).", "search by a learned potential (OrbMol-v2) plus a model of solvation, 4 runs (2 to 8 atoms): 11 to 22 s each on 4 vCPUs (AMD EPYC, Intel Xeon).", "relaxation of the lowest candidates by B3LYP-D4 in C-PCM water, in PySCF, 5 runs (2 to 12 atoms): 12 to 105 s each on 4 vCPUs (AMD EPYC, Intel Xeon).", "vibrations by B3LYP-D4 in C-PCM water, in PySCF, 5 runs (2 to 12 atoms): 7 to 189 s each on 4 vCPUs (AMD EPYC)."]}